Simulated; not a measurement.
{"what": "the Ga 2p and N 1s XPS lines at a defect", "defect": "a vacancy of N", "place": "1.4 Å into the GaN from interface 1, the Ga face, (0001), of GaN under Si₃N₄", "stack": "Si₃N₄ on the polar faces of GaN", "series": ["XPS lines: the N vacancy in a stack of Si₃N₄ on the polar faces of GaN, by its depth at interface 1, the Ga face, (0001), of GaN under Si₃N₄"], "model": "The clean cell has 292 atoms and is 11.5 × 11.5 Å in the plane. It repeats 12 Å of GaN and 11 Å of amorphous Si₃N₄, with no vacuum. In the plane the GaN has r²SCAN's lattice constant (a = 3.184 Å). The film is one small network of about 3.0 g/cm³, which stands in for the glass. 10% of its atoms are H, which its band edges and permittivity leave out. Interface 1 has 13 Ga–N bonds to the film. Interface 2 has seven N–Si bonds to the film, with three threefold N atoms left unbonded to it. Both faces' bonding was chosen by counting electrons, to fill every bond and to offset the crystal's polarisation. In r²SCAN the highest filled level, which lies mostly on N in the film, is 0.4 eV over the channel's valence edge. The cell has one twofold N atom, five fourfold N atoms and one fivefold Si atom. The cell is one of 48 networks that were annealed by switching bonds under a model of springs, with 21 H atoms on chosen sorts of site. The learned potential PET-MAD relaxed the lowest, and r²SCAN chose among eight for a low energy, a clean gap, a small field in the channel and a usual density. The cell was aged until 47 anneals and pushes with PET-MAD proposed nothing that r²SCAN put 0.01 eV lower. r²SCAN then relaxed its atoms and its period. A real interface has many local structures, and this is only one.", "method": "XPS binding energies by ΔSCF in VASP 6.6.1, with plane waves to 420 eV and PAW potentials, in the screened hybrid HSE06, the meta-GGA r²SCAN and the GGA PBEsol, each self-consistent. A binding energy is the total energy with one core electron taken from one atom, less the ground state's, with the atoms held. The valence electrons relax about the hole. The hole is spherical and has no spin, and the other core electrons are frozen, so there are no multiplets, spin–orbit splittings, satellites or widths. The structures were relaxed beforehand in our DFT code's HSE06. The runs have the one k-point (¼, ¼, ¼). The electron leaves the cell, and the hole's periodic images are removed by this study's own solution of Komsa and Pasquarello's model, with the layers' calculated optical permittivities. That leaves a lone hole at its nearest interface, with the thick layer on each side going on for ever, and with any layer of under 8.5 Å between them as it is. No layer has free carriers. The defect has the lowest form that a search found near its site, from starts that were built by rule or proposed by learned potentials. It's named as it was built, and its bonds show what it became. Only a few of the added and near atoms have a hole. Most near ones were picked for a bond to an added atom or for the largest change of their potential in our DFT code, so they aren't typical. Each charge has the spin that a search for lower electronic states found in our DFT code, and keeps it with the hole. Of the charges that stayed at the defect, those given are up to three that HSE06 has lowest as the Fermi level crosses the gap of GaN, with the one at its top, and the neutral one of a bare O vacancy. None under −4 was tried, and those over +4 only for some impurities and added protons. The defect's own images are removed by that model too, with static permittivities, and its cell is lined up with the clean stack at the far atoms. The PAW files are Ga_d, H, N and Si_GW. VASP's warning from BRMIX comes once, as a charged cell's run starts from neutral atoms' densities, and is harmless there. Where mixing didn't settle, a run went on by direct minimisation, and any error from FEXCP is that first try's.", "known_errors": "Against measurements, this study's HSE06 values (r²SCAN's at metals) were off on average by 0.32 eV (28.4%) in 55 shifts of atoms at interfaces or defects (with the right sign in 50 of the 51 of 0.3 eV or more), 0.33 eV (12.1%) in 16 shifts between layers (with the right sign in 16 of the 16 of 0.3 eV or more) and 0.42 eV (42% of a typical shift of 1 eV) in 38 lines counted from another element's or from a metal's Fermi level. Our marks are 25% with nine right signs in ten for each of the first two groups, and 0.5 eV for the third. By those, the first misses. Without GeO₂'s values, whose miss led us to change Ge's PAW file, the first group was 0.29 eV (26.6%) off, and the first misses. 49 more measured values have no calculated one. A measured peak's assignment to a bonding is itself often inferred, and some were measured on another shell, as Ga's and Ge's 3d. Of the shifts in the first two groups, Ga's 6 were 0.39 eV (55%) off, too small. As a test of the frozen core, HSE06's shifts between gas molecules were set against all-electron ΔSCF in PySCF: Ga 2p was, on average over 2 shifts, 0.08 eV (5%) too large; N 1s was, on average over 5 shifts, 0.07 eV (2%) off. In r²SCAN, a cell of twice the area moved six shifts in three clean stacks by up to 0.04 eV (4% of a shift of 1 eV), and a 4 × 4 mesh of k-points by up to 0.01. A shift between two layers includes this model's interface dipole. Its error can only be judged from the band offsets, which have the functional's own error too. In our DFT code's HSE06 its barrier for holes from amorphous Si₃N₄ into GaN, at its (0001) face, is 0.10 eV (23%) over the median of 4 laboratories' measurements, which span 1.6 eV. In our DFT code's HSE06 its barrier for holes from GaN into amorphous Si₃N₄, at its (000-1) face, is 0.51 eV (11% of the latter layer's calculated gap) under the median of 2 laboratories' measurements. Over this study's defects the size checks average 0.02, 0.03 and 0.07 eV at charges 0, ±1 and ±2 (about 9, 3 and 6% of the initial-state changes), though far-reaching forms have none. At ±3 and ±4, where few have one, the correction for the defect's images averages 0.4 eV (25%). No higher charge has one, so those are the least sure. ", "notes": ["In HSE06, r²SCAN and PBEsol the hole on Ga147 in charge 0 moves the unpaired electrons among the defect's atoms, which is counted in its screening, though sudden photoemission need not do that.", "An unpaired electron splits the lines of the atoms that it lies on, and the values are of the mean.", "No value is given where the hole pulls an empty level under the filled ones, and draws electrons into it, which sudden photoemission need not do. That is so in r²SCAN and PBEsol for Ga147 in charge +3."], "conventions": "A shift is positive where the binding energy is higher, and counts from a layer's mean line in the clean stack: Ga 2p and N 1s from that of the GaN. A mean line is that of the layer's regular inner atoms, with their mean initial state and the mean screening of up to three of them. A shift's initial-state part is that of the core's Kohn–Sham level in the ground state, and its final-state part is the rest, which comes from how the hole is screened. Each binding energy is calculated as a difference from the same line in a gas, and put on an absolute scale by the measured N 1s at 405.56 eV in NH₃ (as given in Huang, J. Chem. Theory Comput., 20, 7990, 2024). A shift uses no measured value. The valence edge of GaN is its bulk's, at the layer's middle in the clean stack, in each functional's own bands, and a crystal's includes spin–orbit coupling. Its distance from this cell's last filled level is our DFT code's, with r²SCAN's for PBEsol. A measurement from the Fermi level is higher by that level's height over the edge. An IAO charge is an atom's charge in our DFT code's intrinsic atomic orbitals, in HSE06, without the hole. Atoms keep their numbers in the clean stack. A depth counts from the plane that divides two layers, which an interface's own atoms can lie on either side of. Interface 1 is the Ga face, (0001), of GaN under Si₃N₄. Interface 2 is the N face, (000-1), of GaN under Si₃N₄. Added atoms follow the last. A change is an atom's binding energy with the defect, less its own in the clean stack. Places in Å count from the defect's centre, with z across the layers. A size check is what a cell of twice the area, relaxed again, would add to a line's initial-state part, going by the potential at that atom in our DFT code's HSE06. The values don't include it.", "mean_lines_of_the_clean_stack": [{"line": "Ga 2p", "layer": "GaN", "inner_atoms": 45, "of_which_a_hole_counts_in_the_mean": 1, "shift_eV": "the zero", "Ga 2p binding energy from the valence edge of GaN, less that of gaseous GaCl₃ from the vacuum, eV": {"HSE06": -11.12, "r²SCAN": -10.55, "PBEsol": -10.24}, "standard_deviation_of_their_initial_state_shifts_in_PBEsol_eV": 0.06, "slope_of_the_layer's_initial_state_shifts_along_z_in_PBEsol_eV_per_nm": -0.04, "part of the line that is screening by the other layers, in the continuum model, eV": 0.02}, {"line": "N 1s", "layer": "GaN", "inner_atoms": 45, "of_which_a_hole_counts_in_the_mean": 1, "shift_eV": "the zero", "N 1s binding energy from the valence edge of GaN, eV": {"HSE06": 395.25, "r²SCAN": 395.7, "PBEsol": 396.15}, "standard_deviation_of_their_initial_state_shifts_in_PBEsol_eV": 0.08, "slope_of_the_layer's_initial_state_shifts_along_z_in_PBEsol_eV_per_nm": -0.04, "part of the line that is screening by the other layers, in the continuum model, eV": 0.02}, {"line": "N 1s", "layer": "amorphous Si₃N₄", "inner_atoms": 38, "of_which_a_hole_counts_in_the_mean": 3, "shift_eV": {"HSE06": 0.13, "r²SCAN": 0.16, "PBEsol": 0.1}, "N 1s binding energy from the valence edge of GaN, eV": {"HSE06": 395.39, "r²SCAN": 395.87, "PBEsol": 396.26}, "standard_deviation_of_their_initial_state_shifts_in_PBEsol_eV": 0.32, "slope_of_the_layer's_initial_state_shifts_along_z_in_PBEsol_eV_per_nm": 0.22, "part of the line that is screening by the other layers, in the continuum model, eV": -0.03}], "the_same_atoms_in_the_clean_stack": [{"atom": "Ga147", "place": "0.8 Å into the GaN from interface 1", "bonds_angstrom": {"N238": 1.915, "N133": 1.928, "N131": 1.938, "N134": 1.938}, "iao_charge": 0.84, "Ga 2p shift, eV": {"HSE06": -0.08, "r²SCAN": -0.08, "PBEsol": -0.06}, "parts_of_PBEsol's_shift_eV": {"initial_state": -0.11, "final_state": 0.05}}, {"atom": "N238", "place": "1.1 Å into the amorphous Si₃N₄ from interface 1", "bonds_angstrom": {"Si200": 1.739, "Si198": 1.749, "Ga147": 1.915}, "bond_angles_degrees": [113, 113, 114], "iao_charge": -1.06, "N 1s shift, eV": {"HSE06": -0.18, "r²SCAN": -0.16, "PBEsol": -0.19}, "parts_of_PBEsol's_shift_eV": {"initial_state": -0.74, "final_state": 0.55}}], "with_the_defect": [{"charge": "+3", "net_spin_moment_mu_B": 0, "place": "1.4 Å into the GaN from interface 1", "atoms_with_a_hole": [{"atom": "Ga147", "which": "2.3 Å from the defect's centre", "place": "0.6 Å into the GaN from interface 1", "bonds_angstrom": {"N238": 1.832, "N134": 1.851, "N131": 1.869}, "bond_angles_degrees": [110, 121, 126], "iao_charge": 0.87, "Ga 2p shift, eV": {"HSE06": 2.05}, "change_eV": {"HSE06": 2.14}, "size_check_eV": 0.0}, {"atom": "N238", "which": "3.0 Å from the defect's centre", "place": "1.1 Å into the amorphous Si₃N₄ from interface 1", "bonds_angstrom": {"Si198": 1.744, "Si200": 1.78, "Ga147": 1.832}, "bond_angles_degrees": [111, 114, 127], "iao_charge": -1.02, "N 1s shift, eV": {"HSE06": 1.47, "r²SCAN": 1.33, "PBEsol": 1.14}, "parts_of_PBEsol's_shift_eV": {"initial_state": 0.89, "final_state": 0.25}, "change_eV": {"HSE06": 1.64, "r²SCAN": 1.49, "PBEsol": 1.32}, "parts_of_PBEsol's_change_eV": {"initial_state": 1.63, "final_state": -0.31}, "size_check_eV": -0.01}], "near_atoms_angstrom": {"Ga147": [-1.62, 1.49, 0.82], "Ga146": [-0.6, -2.11, 0.84], "Ga118": [-0.02, -0.02, -2.39], "Ga149": [2.16, 0.67, 0.86], "N238": [-1.35, 0.83, 2.51], "N243": [-0.2, -1.6, 2.58], "N104": [1.76, 0.54, -2.45], "N102": [-1.37, 1.27, -2.49], "Si198": [0.08, 0.04, 3.12], "N130": [0.84, -3.01, 0.02], "N253": [1.67, 0.42, 2.61], "N101": [-0.48, -1.83, -2.53], "N123": [3.08, -0.73, 0.02], "N134": [-0.89, 3.04, 0.12], "N131": [-3.11, 0.68, 0.04], "N128": [-2.25, -2.4, 0.06], "N135": [2.22, 2.43, 0.29]}, "PBEsol's initial-state changes of the near atoms' lines, with no hole, eV": {"Ga147 2p": 2.1, "Ga146 2p": 2.06, "Ga118 2p": 1.91, "Ga149 2p": 1.98, "N238 1s": 1.63, "N243 1s": 1.59, "N104 1s": 1.27, "N102 1s": 1.25, "Si198 2p": 1.35, "N130 1s": 1.28, "N253 1s": 1.49, "N101 1s": 1.22, "N123 1s": 1.29, "N134 1s": 1.36, "N131 1s": 1.28, "N128 1s": 1.32, "N135 1s": 1.27}}, {"charge": "+1", "net_spin_moment_mu_B": 0, "place": "1.4 Å into the GaN from interface 1", "atoms_with_a_hole": [{"atom": "Ga147", "which": "1.9 Å from the defect's centre", "place": "0.8 Å into the GaN from interface 1", "bonds_angstrom": {"N238": 1.904, "N131": 1.925, "N134": 1.932}, "bond_angles_degrees": [105, 112, 114], "iao_charge": 0.66, "Ga 2p shift, eV": {"HSE06": 0.61, "r²SCAN": 0.54, "PBEsol": 0.52}, "parts_of_PBEsol's_shift_eV": {"initial_state": 0.87, "final_state": -0.35}, "change_eV": {"HSE06": 0.69, "r²SCAN": 0.62, "PBEsol": 0.59}, "parts_of_PBEsol's_change_eV": {"initial_state": 0.99, "final_state": -0.4}, "size_check_eV": 0.01}, {"atom": "N238", "which": "3.0 Å from the defect's centre", "place": "1.1 Å into the amorphous Si₃N₄ from interface 1", "bonds_angstrom": {"Si198": 1.741, "Si200": 1.756, "Ga147": 1.904}, "bond_angles_degrees": [113, 114, 115], "iao_charge": -1.04, "N 1s shift, eV": {"HSE06": 0.29, "r²SCAN": 0.28, "PBEsol": 0.22}, "parts_of_PBEsol's_shift_eV": {"initial_state": -0.16, "final_state": 0.38}, "change_eV": {"HSE06": 0.47, "r²SCAN": 0.44, "PBEsol": 0.41}, "parts_of_PBEsol's_change_eV": {"initial_state": 0.57, "final_state": -0.16}, "size_check_eV": 0.01}], "near_atoms_angstrom": {"Ga118": [-0.03, -0.03, -1.84], "Ga147": [-1.33, 1.17, 0.63], "Ga146": [-0.5, -1.77, 0.66], "Ga149": [1.87, 0.57, 0.73], "N238": [-1.35, 0.87, 2.51], "N243": [-0.24, -1.59, 2.55], "N104": [1.73, 0.52, -2.43], "N102": [-1.34, 1.24, -2.48], "N253": [1.65, 0.44, 2.58], "Si198": [0.06, 0.04, 3.11], "N101": [-0.47, -1.8, -2.5], "N134": [-0.9, 2.98, 0.12], "N130": [0.85, -3.01, 0.01], "N131": [-3.09, 0.65, 0.03], "N123": [3.07, -0.74, 0.02], "N128": [-2.21, -2.4, 0.06], "N135": [2.21, 2.39, 0.28]}, "PBEsol's initial-state changes of the near atoms' lines, with no hole, eV": {"Ga118 2p": 1.0, "Ga147 2p": 0.99, "Ga146 2p": 0.98, "Ga149 2p": 1.08, "N238 1s": 0.57, "N243 1s": 0.61, "N104 1s": 0.53, "N102 1s": 0.47, "N253 1s": 0.67, "Si198 2p": 0.46, "N101 1s": 0.47, "N134 1s": 0.48, "N130 1s": 0.49, "N131 1s": 0.44, "N123 1s": 0.56, "N128 1s": 0.44, "N135 1s": 0.51}}, {"charge": "0", "net_spin_moment_mu_B": 1, "hirshfeld_spins_in_dft's_HSE06": {"Ga118": 0.1, "Ga146": 0.14, "Ga149": 0.21}, "place": "1.4 Å into the GaN from interface 1", "new_bonds_angstrom": {"Ga118–Ga146": 2.85}, "atoms_with_a_hole": [{"atom": "Ga147", "which": "1.8 Å from the defect's centre", "place": "0.8 Å into the GaN from interface 1", "bonds_angstrom": {"N238": 1.918, "N134": 1.948, "N131": 1.984}, "bond_angles_degrees": [101, 108, 115], "iao_charge": 0.62, "Ga 2p shift, eV": {"HSE06": -0.07, "r²SCAN": -0.1, "PBEsol": -0.07}, "parts_of_PBEsol's_shift_eV": {"initial_state": 0.38, "final_state": -0.45}, "change_eV": {"HSE06": 0.01, "r²SCAN": -0.02, "PBEsol": 0.0}, "parts_of_PBEsol's_change_eV": {"initial_state": 0.49, "final_state": -0.49}, "size_check_eV": -0.01}, {"atom": "N238", "which": "3.0 Å from the defect's centre", "place": "1.1 Å into the amorphous Si₃N₄ from interface 1", "bonds_angstrom": {"Si198": 1.744, "Si200": 1.748, "Ga147": 1.918}, "bond_angles_degrees": [109, 114, 117], "iao_charge": -1.04, "N 1s shift, eV": {"HSE06": -0.25, "r²SCAN": -0.23, "PBEsol": -0.24}, "parts_of_PBEsol's_shift_eV": {"initial_state": -0.58, "final_state": 0.34}, "change_eV": {"HSE06": -0.07, "r²SCAN": -0.07, "PBEsol": -0.06}, "parts_of_PBEsol's_change_eV": {"initial_state": 0.16, "final_state": -0.22}, "size_check_eV": 0.0}], "near_atoms_angstrom": {"Ga118": [-0.08, -0.11, -1.77], "Ga147": [-1.2, 1.17, 0.64], "Ga146": [-0.51, -1.72, 0.55], "Ga149": [1.72, 0.65, 0.74], "N243": [-0.22, -1.56, 2.48], "N104": [1.69, 0.5, -2.41], "N238": [-1.34, 0.9, 2.53], "N102": [-1.33, 1.22, -2.47], "Si198": [0.08, 0.05, 3.09], "N123": [3.02, -0.68, 0.04], "N131": [-3.03, 0.66, 0.05], "N130": [0.85, -3.02, -0.01], "N134": [-0.89, 3.02, 0.12], "N253": [1.68, 0.48, 2.63], "N101": [-0.49, -1.86, -2.55], "N128": [-2.25, -2.43, 0.05], "N135": [2.27, 2.45, 0.3]}, "PBEsol's initial-state changes of the near atoms' lines, with no hole, eV": {"Ga118 2p": 0.51, "Ga147 2p": 0.49, "Ga146 2p": 0.32, "Ga149 2p": 0.25, "N243 1s": 0.17, "N104 1s": 0.17, "N238 1s": 0.16, "N102 1s": 0.12, "Si198 2p": 0.06, "N123 1s": 0.12, "N131 1s": 0.08, "N130 1s": 0.06, "N134 1s": 0.02, "N253 1s": 0.07, "N101 1s": 0.0, "N128 1s": -0.07, "N135 1s": -0.08}}, {"charge": "−1", "net_spin_moment_mu_B": 0, "place": "1.4 Å into the GaN from interface 1", "new_bonds_angstrom": {"Ga118–Ga146": 2.61, "Ga147–Ga149": 2.67}, "atoms_with_a_hole": [{"atom": "Ga147", "which": "1.8 Å from the defect's centre", "place": "0.7 Å into the GaN from interface 1", "bonds_angstrom": {"N238": 1.943, "N134": 1.963, "N131": 2.088, "Ga149": 2.668}, "iao_charge": 0.53, "Ga 2p shift, eV": {"HSE06": -0.83, "r²SCAN": -0.83, "PBEsol": -0.75}, "parts_of_PBEsol's_shift_eV": {"initial_state": -0.33, "final_state": -0.42}, "change_eV": {"HSE06": -0.75, "r²SCAN": -0.75, "PBEsol": -0.69}, "parts_of_PBEsol's_change_eV": {"initial_state": -0.22, "final_state": -0.47}, "size_check_eV": -0.03}, {"atom": "N238", "which": "3.1 Å from the defect's centre", "place": "1.2 Å into the amorphous Si₃N₄ from interface 1", "bonds_angstrom": {"Si200": 1.732, "Si198": 1.747, "Ga147": 1.943}, "bond_angles_degrees": [102, 115, 121], "iao_charge": -1.06, "N 1s shift, eV": {"HSE06": -0.87, "r²SCAN": -0.83, "PBEsol": -0.8}, "parts_of_PBEsol's_shift_eV": {"initial_state": -1.13, "final_state": 0.33}, "change_eV": {"HSE06": -0.7, "r²SCAN": -0.67, "PBEsol": -0.62}, "parts_of_PBEsol's_change_eV": {"initial_state": -0.4, "final_state": -0.22}, "size_check_eV": 0.0}], "near_atoms_angstrom": {"Ga118": [-0.1, -0.21, -1.72], "Ga147": [-1.03, 1.24, 0.71], "Ga146": [-0.47, -1.66, 0.42], "Ga149": [1.59, 0.74, 0.78], "N243": [-0.2, -1.52, 2.4], "N104": [1.68, 0.49, -2.41], "N131": [-2.94, 0.69, 0.08], "N102": [-1.3, 1.2, -2.46], "N123": [2.98, -0.64, 0.06], "N238": [-1.35, 0.94, 2.6], "Si198": [0.09, 0.08, 3.08], "N130": [0.88, -3.05, -0.03], "N253": [1.71, 0.52, 2.68], "N134": [-0.89, 3.11, 0.11], "N101": [-0.49, -1.93, -2.63], "N128": [-2.24, -2.43, 0.04], "N135": [2.3, 2.49, 0.3]}, "PBEsol's initial-state changes of the near atoms' lines, with no hole, eV": {"Ga118 2p": -0.19, "Ga147 2p": -0.22, "Ga146 2p": -0.35, "Ga149 2p": -0.44, "N243 1s": -0.25, "N104 1s": -0.24, "N131 1s": -0.3, "N102 1s": -0.28, "N123 1s": -0.27, "N238 1s": -0.4, "Si198 2p": -0.33, "N130 1s": -0.44, "N253 1s": -0.51, "N134 1s": -0.54, "N101 1s": -0.62, "N128 1s": -0.55, "N135 1s": -0.58}}], "agreement_of_the_functionals_on_the_changes": {"margin": 0.1, "all methods": {"on_each_atom's_sign": {"agree": 5, "disagree": 0, "too_close_to_tell": 2}, "on_each_pair's_order": {"agree": 19, "disagree": 0, "too_close_to_tell": 2}}, "r²SCAN against HSE06": {"on_each_atom's_sign": {"agree": 5, "disagree": 0, "too_close_to_tell": 2}, "on_each_pair's_order": {"agree": 19, "disagree": 0, "too_close_to_tell": 2}, "mean_difference": -0.0357, "mean_absolute_difference_as_percent_of_the_mean_size": 7.2, "mean_absolute_difference_in_changes_between_atoms_as_percent_of_their_mean_size": 6.8}, "PBEsol against HSE06": {"on_each_atom's_sign": {"agree": 5, "disagree": 0, "too_close_to_tell": 2}, "on_each_pair's_order": {"agree": 19, "disagree": 0, "too_close_to_tell": 2}, "mean_difference": -0.0486, "mean_absolute_difference_as_percent_of_the_mean_size": 14.8, "mean_absolute_difference_in_changes_between_atoms_as_percent_of_their_mean_size": 15.2}}, "median minutes for one hole on 32 CPUs, with each functional starting from the last one's orbitals": {"PBEsol": 6.1, "r²SCAN": 6.7, "HSE06": 54.9}, "run_times": ["single points of the ground state in VASP, in PBEsol, then r²SCAN, then HSE06, 5 runs (291 to 292 atoms): 5,697 to 10,560 s each on 32 vCPUs (AMD EPYC, Intel Xeon).", "single points with a core hole in VASP, in PBEsol, then r²SCAN, then HSE06, 15 runs (291 to 292 atoms): 1,924 to 9,423 s each on 32 vCPUs (AMD EPYC, Intel Xeon).", "single points with a core hole and no empty bands in VASP, from PBEsol's ground state, in PBEsol, then r²SCAN (291 atoms): 1,612 s on 32 vCPUs (AMD EPYC).", "single points with a core hole in VASP, in PBEsol, then r²SCAN, 2 runs (291 atoms): 870 to 1,277 s each on 32 vCPUs (AMD EPYC)."]}